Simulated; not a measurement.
{"formula": "ZrZn11Ga", "space_group": "C2/m", "property": "relaxed structure and formation energy", "method": {"name": "r²SCAN", "program": "dft", "known_error": "On alloys and other crystals with few anions or none in our tests, it missed measured formation enthalpies by 0.05 eV per atom and volumes by 1.5% on average. Its competing phases and elements may have used any of our builds. Put on one zero, their energies agreed within 0.13 meV per atom in nine of ten, but about one magnetic run in fifty ended in another state."}, "notes": ["A learned potential took the relaxation's first steps, and DFT finished it. No distortion of lower symmetry was looked for, except any that an order of spins or orbitals brings, so the crystal may be unstable against one.", "The hull is built from a list of measured and predicted phases of these elements, in the same method. Most of those were relaxed by a learned potential and then loosely by DFT, which in a few left the potential's cell as it was.", "In our tests the cohesive energies of 22 transition metals missed by 0.4 eV per atom on average, and a compound carries its elements' errors in proportion.", "The states at the Fermi level are averaged over about 0.1 eV.", "A label such as Zn1 counts that element's sites, in the structure's order.", "The formation energy is relative to ω-Zr (lower in r²SCAN than its usual form), hcp Zn and α-Ga.", "Our list of phases has no other structure of this formula, so none was compared."], "structure": {"cell": {"a": 5.195, "b": 12.165, "c": 6.6, "beta": 113.24}, "sites": [["Zr", "2a", 0, 0, 0], ["Zn", "2d", 0, 0.5, 0.5], ["Zn", "4e", 0.25, 0.25, 0], ["Zn", "8j", 0.1013, 0.3932, 0.2113], ["Zn", "8j", 0.1831, 0.1774, 0.3511], ["Ga", "2c", 0, 0, 0.5]], "relaxed_in": "r²SCAN", "before_relaxation": {"source": "a calculated one from the Alexandria database", "space_group": "C2/m", "cell": {"a": 5.256, "b": 12.388, "c": 6.678, "beta": 113.05}, "sites": [["Zr", "2a", 0, 0, 0], ["Zn", "2d", 0, 0.5, 0.5], ["Zn", "4e", 0.25, 0.25, 0], ["Zn", "8j", 0.0996, 0.3942, 0.2092], ["Zn", "8j", 0.1804, 0.1771, 0.3509], ["Ga", "2c", 0, 0, 0.5]]}}, "values": {"formation_energy_eV_per_atom": -0.119, "energy_above_hull_meV_per_atom": 38, "cohesive_energy_eV_per_atom": 2.02, "band_gap_eV": 0.0, "states_at_fermi_level_per_eV_per_atom": 0.24, "unenhanced_sommerfeld_coefficient_mJ_per_K2_per_mol_of_atoms": 0.56, "density_g_per_cm3": 7.63, "volume_Å3_per_atom": 14.74, "magnetic_order": "none", "dimensions_of_bonding": 3, "is_polar": false, "nearest_neighbours_Å": {"Zn–Zn": 2.51, "Zn–Ga": 2.55, "Zr–Zn": 3.03}, "neighbours": {"Zr": "18 Zn at 3.03 to 3.31 Å and 2 Ga at 3.30 Å", "Zn1": "8 Zn (4 at 2.53 and 4 at 2.66 Å), 2 Ga at 2.60 Å and 2 Zr at 3.30 Å [icosahedron]", "Zn2": "10 Zn at 2.51 to 2.66 Å and 2 Zr at 3.31 Å [icosahedron]", "Zn3": "9 Zn at 2.51 to 2.92 Å, 1 Ga at 2.55 Å and 2 Zr at 3.15 and 3.19 Å", "Zn4": "12 Zn at 2.53 to 3.23 Å, 1 Ga at 2.70 Å and 1 Zr at 3.03 Å", "Ga": "10 Zn (4 at 2.55, 2 at 2.60 and 4 at 2.70 Å) and 2 Zr at 3.30 Å [icosahedron]"}, "lowest_mixture_of_other_formulas": [{"formula": "ZrZn12", "space_group": "I4/mmm", "share_of_atoms": 0.5, "formation_energy_eV_per_atom": -0.151, "structure_is_from": "Alexandria"}, {"formula": "Zn", "share_of_atoms": 0.346}, {"formula": "ZrZnGa2", "space_group": "P4/mmm", "share_of_atoms": 0.154, "formation_energy_eV_per_atom": -0.529, "structure_is_by_analogy": true}], "energy_above_that_mixture_meV_per_atom": 38}, "notes_on_the_results": {"notes": ["No lower state came from starting with parallel or opposed spins."]}, "run_times": {"relaxation_and_ground_state": ["The learned potential PET-MAD, first guess at the structure, which DFT may not use (13 atoms): 11 s on 4 vCPUs (AMD EPYC).", "r²SCAN single point, 2 runs (13 atoms): 20 s (48 k-points, spin-polarised) and 24 s (192 k-points, light settings) on 4 vCPUs (Intel Xeon).", "r²SCAN single point, 8 runs: from 13 s (13 atoms, 192 k-points, spin-polarised, light settings) to 33 s (26 atoms, 96 k-points, spin-polarised, light settings) on 16 vCPUs, summing to 3.0 min.", "r²SCAN relaxation, 2 runs (13 atoms): 13 s (480 k-points, 4 steps) and 23 s (240 k-points, 5 steps) on 16 vCPUs.", "r²SCAN single point with band energies (13 atoms, 240 k-points, bands at 338 k-points): 54 s on 16 vCPUs (Intel Xeon).", "Together these used 75 vCPU-minutes."]}}